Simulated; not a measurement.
{"formula": "Y4CTe", "space_group": "C2/c", "property": "Bader charges", "method": {"name": "r²SCAN, with Bader's analysis of the density", "program": "our DFT code", "known_error": "In our tests on over 100 crystals, our DFT code's and VASP's mean charges of an element differed by 0.01 e in the median, and by about 0.3 e at most, in perchlorates, where our DFT code's match a calculation with all the electrons."}, "notes": ["Sites are numbered by element in the order of the structure's list, and are given only where an element's atoms differ by 0.05 e or more.", "A Bader charge is not an oxidation state: in a salt it's usually smaller, and in an alloy it also counts how the atoms share the space.", "Our own script averages the atoms' charges, and gives any maximum of the density on a bond between two like atoms of a non-metal or metalloid to those atoms.", "Electrons between the atoms, as in an electride, count as an atom's unless the density has a maximum there.", "The values leave out spin–orbit coupling."], "caution": "The crystal's structure or ground state is in some doubt; see the notes after the results.", "structure": {"cell": {"a": 8.325, "b": 14.311, "c": 6.374, "beta": 122.69}, "sites": [["Y", "8f", 0.1466, 0.2005, 0.1667], ["Y", "8f", 0.2094, 0.0519, 0.6979], ["C", "4e", 0, 0.0643, 0.25], ["Te", "4e", 0, 0.603, 0.25]], "relaxed_in": "r²SCAN", "starting_structure": "a calculated one from the Alexandria database"}, "values": {"mean_charges_e": {"Y": 1.06, "C": -2.43, "Te": -1.79}, "charges_of_unlike_sites_e": {"Y1": 0.8, "Y2": 1.31}, "mean_basin_volumes_Å3": {"Y": 23.9, "C": 21.6, "Te": 42.7}}, "ground_state": {"method": "r²SCAN", "program": "our DFT code", "energy_above_hull_meV_per_atom": 98, "magnetic_order": "ferromagnetic", "kind_of_order_is_decided_in_this_method": false}, "notes_on_the_results": {"notes": ["The remaining notes are on the crystal's structure and ground state.", "The magnetic order is undecided, since the lowest states are too close to rank with confidence. DFT often gives a metal weak moments that the real one lacks, so this one's may not be real."]}, "run_times": {"this_property": ["Our DFT code, r²SCAN single point with Bader charges (12 atoms, 288 k-points, spin-polarised): 68 s on 16 vCPUs (AMD EPYC)."]}}